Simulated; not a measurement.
{"formula": "AgAu14Ge", "space_group": "Amm2", "property": "Bader charges", "method": {"name": "r²SCAN, with Bader's analysis of the density", "program": "our DFT code", "known_error": "In our tests on over 100 crystals, our DFT code's and VASP's mean charges of an element differed by 0.01 e in the median, and by about 0.3 e at most, in perchlorates, where our DFT code's match a calculation with all the electrons."}, "notes": ["Sites are numbered by element in the order of the structure's list, and are given only where an element's atoms differ by 0.05 e or more.", "A Bader charge is not an oxidation state: in a salt it's usually smaller, and in an alloy it also counts how the atoms share the space.", "Our own script averages the atoms' charges, and gives any maximum of the density on a bond between two like atoms of a non-metal or metalloid to those atoms.", "Electrons between the atoms, as in an electride, count as an atom's unless the density has a maximum there.", "The values leave out spin–orbit coupling."], "structure": {"cell": {"a": 9.561, "b": 5.845, "c": 10.051}, "sites": [["Ag", "2a", 0, 0, 0], ["Au", "2b", 0.5, 0, 0.1595], ["Au", "2b", 0.5, 0, 0.6606], ["Au", "4c", 0.2483, 0, 0.8298], ["Au", "4c", 0.2499, 0, 0.3288], ["Au", "4d", 0, 0.2486, 0.251], ["Au", "4e", 0.5, 0.2499, 0.9106], ["Au", "8f", 0.2476, 0.2492, 0.5785], ["Ge", "2a", 0, 0, 0.5061]], "relaxed_in": "r²SCAN", "starting_structure": "a calculated one from the Alexandria database"}, "values": {"mean_charges_e": {"Ag": 0.26, "Au": -0.05, "Ge": 0.44}, "charges_of_unlike_sites_e": {"Au1": -0.02, "Au2": -0.01, "Au3": -0.03, "Au4": -0.03, "Au5": -0.13, "Au6": -0.01, "Au7": -0.07}, "mean_basin_volumes_Å3": {"Ag": 15.4, "Au": 17.9, "Ge": 15.3}}, "ground_state": {"method": "r²SCAN", "program": "our DFT code", "energy_above_hull_meV_per_atom": 46, "magnetic_order": "none"}, "run_times": {"this_property": ["Our DFT code, r²SCAN single point with Bader charges (16 atoms, 864 k-points): 2.0 min on 16 vCPUs (Intel Xeon)."]}}